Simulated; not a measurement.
{"material": "amorphous SiO₂/largely crystalline HfO₂ with an oxide layer of 75% Pm and 25% Ce", "family": "dipole layers between amorphous silica and largely crystalline hafnia", "design": {"dopant": "Ce", "codopant": "Pm", "share": 75}, "added_cations_1e14_per_cm2": {"Ce": 1.81, "Pm": 5.44}, "method": "Learned potentials made this structure. NEP89 quenched the two films, and PET-MAD relaxed them, and then, with every mass set to 25 u, melted the middle of the stack at 5000 K, held it at 3200 K for 4.5 ps, cooled it to 1400 K in 9 ps and then to 100 K, and relaxed it. r²SCAN in our DFT code at 500 eV (PAW, Γ point, dipole correction) then relaxed it for up to 12 steps, towards 0.12 eV/Å. Atoms tagged 0 stayed where the potentials put them, and those tagged 2 moved as one body. The undoped stacks' and crystalline oxides' values were calculated beforehand in our DFT code, with the same PAW files. A threshold shift is the vacuum step of a blank, which is the same stack with a layer of HfO₂, less this stack's. The learned potential is poor for open 4f shells, so it melted La in place of Pm, and only the DFT relaxation tells the two apart. There Pm is trivalent, with its 4f electrons held in the core, so their levels are left out of the gap.", "check_against_measurements": "This method missed its check: for six elements, differences between mean shifts were 0.32 V off, where 0.25 was allowed and predicting no change gives 0.44. That supports a large change's direction, and not its size. The other quantities are unchecked. No measured shift was compared for Ce. No measured shift was compared for Pm.", "limits": "There is no silicon channel, gate metal or fixed charge, and the layer was put at the interface by hand. The potentials have no explicit long-range electrostatics. PET-MAD's energies favour large dipoles more than r²SCAN's do, so it probably exaggerates differences between layers. The slab's free faces can set its gap. The melt's height is fixed by an assumed volume for each oxide, which the added thickness mostly repeats.", "note": "This is one small glass. Its step scatters from glass to glass by 0.6 to 1.2 V, depending on the layer, so only the mean of many is a prediction. A state's shares are as our DFT code divides it among the atoms, and another division would give other shares.", "caution": "Some of these results are doubtful; see the notes after them.", "zero_of_the_shifts": "The blank only adds HfO₂ to HfO₂, which should shift nothing, yet its vacuum step lies 0.26 ± 0.05 V from that of the stack with no layer, for an unknown cause. So the zero of these shifts is unsure by about that much, and those from the blank were mostly more negative than the measured ones.", "threshold_shift_of_all_cells_V": {"mean": -0.546, "standard_error": 0.064, "cells": 127, "mean_from_the_stack_with_no_layer": -0.279}, "r2SCAN": {"vacuum_step_hafnia_less_silica_eV": -1.808, "slab_gap_eV": 1.677, "highest_filled_state_shares": {"O": 0.91, "Si": 0.01, "Hf": 0.01, "Ce": 0.04, "Pm": 0.04}, "lowest_empty_state_shares": {"O": 0.04, "Si": 0.0, "Hf": 0.0, "Ce": 0.96, "Pm": 0.0}, "threshold_shift_V": -0.578, "largest_force_left_eV_per_angstrom": 0.386, "dopants": {"Ce": {"effective_coordination_number": 4.94, "oxygen_bond_angstrom": 2.233, "share_of_its_oxygens_on_Si": 0.69, "share_of_its_oxygens_on_Hf": 0.31}, "Pm": {"effective_coordination_number": 5.4, "oxygen_bond_angstrom": 2.368, "share_of_its_oxygens_on_Si": 0.65, "share_of_its_oxygens_on_Hf": 0.3}}, "Si_O_Si_bridges": 39, "oxygens_on_one_Si": 18, "O_O_bonds": 0}, "structure_from_the_learned_potentials": {"cell_angstrom": [10.5, 10.5, 29.0], "elements": "O Si Si Si O O O Si O O O Si Si O Si O Si Si Si O Si O O Si O O O Si Si O O O O O Si O O Si O O Si O O O O Si O O Si O O O O Si O Si O O O Si Si O O Si O O O O O O O O Hf O O Hf O O O O Hf O O Hf Hf O Hf O O O Hf O Hf O O O O O Hf O Hf O O O Hf O O Hf O O Hf Hf O O Hf O O O O Hf Hf O O O O Hf O Hf O O Hf O O O Hf O O O Hf O Hf O O Hf O O Ce O Pm Pm O Ce O O O Pm O O Pm O O Pm O O Pm", "tags": "111000111110010001101110010110011100010110000011001010110000011100100001212122111212211222111112212121112212111121222211221111222212112222221121111111111111111111111", "positions_angstrom": [[4.081, 1.923, 11.756], [4.247, 3.523, 11.339], [6.494, 7.225, 8.991], [1.159, 3.825, 5.8], [6.919, 7.622, 5.816], [6.469, 1.469, 6.037], [10.062, 4.266, 9.74], [10.01, 1.601, 11.598], [0.98, 2.205, 11.928], [2.876, 4.149, 12.076], [5.512, 8.248, 9.747], [8.874, 3.632, 6.125], [10.361, 4.846, 8.301], [5.013, 1.735, 14.265], [3.841, 4.795, 5.604], [1.033, 4.197, 7.387], [7.846, 0.888, 6.714], [7.078, 0.883, 9.774], [4.622, 9.594, 9.773], [4.77, 3.497, 5.205], [8.88, 6.764, 13.014], [10.031, 1.104, 10.018], [1.948, 8.03, 12.639], [8.081, 8.376, 6.7], [1.217, 0.791, 8.037], [7.469, 6.25, 13.584], [1.856, 8.238, 7.218], [10.313, 0.366, 16.486], [0.55, 0.035, 9.306], [8.982, 2.022, 6.419], [10.392, 9.069, 8.669], [10.064, 6.878, 14.094], [7.685, 10.385, 10.939], [4.293, 7.835, 13.522], [2.26, 1.358, 6.934], [3.602, 4.779, 7.203], [3.718, 9.927, 8.427], [1.764, 3.243, 12.878], [2.317, 4.683, 5.011], [7.158, 2.462, 10.062], [3.826, 1.332, 13.254], [7.567, 8.204, 8.259], [1.594, 2.268, 5.785], [10.159, 4.002, 5.174], [4.715, 6.122, 5.282], [6.066, 3.047, 6.088], [5.584, 4.138, 11.986], [5.525, 0.423, 9.768], [0.318, 7.854, 7.693], [0.245, 6.421, 8.467], [1.332, 9.833, 10.498], [8.157, 9.908, 6.158], [3.398, 10.29, 13.398], [4.162, 3.597, 8.145], [2.562, 2.201, 13.902], [8.267, 9.888, 12.383], [7.372, 3.883, 5.564], [3.384, 2.216, 7.746], [7.768, 0.681, 8.3], [3.17, 9.232, 7.051], [5.41, 7.195, 6.292], [4.094, 3.813, 9.74], [7.153, 6.074, 9.873], [3.373, 8.836, 12.635], [5.585, 6.609, 7.807], [2.811, 0.039, 6.158], [3.821, 9.272, 11.136], [9.612, 7.793, 6.572], [8.996, 4.578, 7.448], [4.389, 8.449, 6.36], [5.712, 3.369, 7.66], [8.811, 8.315, 12.251], [4.323, 0.209, 23.56], [2.236, 5.479, 20.194], [5.795, 0.21, 22.175], [3.216, 0.342, 19.815], [3.03, 8.967, 23.932], [8.315, 7.209, 21.981], [6.828, 0.324, 18.434], [7.166, 8.954, 20.279], [0.598, 1.998, 18.691], [8.319, 3.71, 21.982], [9.648, 9.064, 19.87], [4.323, 3.71, 23.563], [6.907, 5.463, 22.466], [4.889, 6.914, 18.802], [0.679, 5.431, 18.4], [5.79, 7.211, 22.173], [0.224, 1.959, 23.983], [0.224, 8.961, 23.985], [5.791, 2.168, 18.7], [9.815, 5.39, 20.055], [8.574, 3.738, 19.861], [7.176, 2.017, 20.331], [7.272, 3.692, 18.31], [3.07, 0.211, 21.974], [5.471, 8.959, 23.988], [1.595, 0.18, 18.639], [9.575, 3.71, 23.563], [0.445, 9.388, 16.526], [1.657, 5.464, 22.461], [1.886, 2.038, 20.344], [9.931, 3.668, 18.172], [2.006, 3.585, 18.289], [1.66, 1.962, 22.46], [0.539, 7.213, 22.17], [0.625, 5.312, 16.411], [6.91, 1.96, 22.468], [4.474, 1.977, 20.306], [9.667, 1.933, 20.12], [6.032, 8.792, 18.49], [8.637, 7.158, 19.853], [5.795, 3.711, 22.176], [7.22, 5.482, 20.242], [1.659, 8.962, 22.458], [0.544, 0.212, 22.169], [0.222, 5.461, 23.985], [5.468, 5.461, 23.989], [10.011, 7.115, 18.307], [3.227, 3.609, 19.924], [9.573, 7.211, 23.562], [8.321, 0.204, 21.982], [9.247, 0.851, 15.413], [9.636, 0.283, 12.52], [9.595, 0.512, 18.01], [8.408, 0.262, 19.82], [3.068, 3.712, 21.978], [9.578, 0.208, 23.562], [8.281, 5.463, 23.936], [8.284, 1.962, 23.937], [0.657, 8.826, 18.502], [3.028, 5.466, 23.932], [3.568, 4.391, 15.425], [3.94, 1.231, 18.052], [6.908, 8.96, 22.466], [3.063, 7.22, 21.976], [0.542, 3.713, 22.17], [3.031, 1.963, 23.931], [4.32, 7.212, 23.561], [5.472, 1.96, 23.988], [3.23, 7.358, 19.838], [0.853, 1.683, 16.56], [8.281, 8.96, 23.939], [6.208, 5.481, 18.146], [2.022, 7.251, 18.24], [7.376, 7.246, 18.259], [8.039, 4.278, 10.748], [8.978, 2.773, 11.996], [6.905, 0.876, 15.524], [5.924, 4.235, 14.393], [0.874, 4.213, 13.8], [3.397, 2.648, 16.342], [5.57, 2.539, 16.661], [7.715, 3.091, 14.946], [9.416, 5.932, 11.739], [9.809, 3.436, 15.504], [4.729, 4.111, 18.73], [7.234, 9.853, 13.621], [6.144, 7.818, 14.764], [1.92, 8.879, 20.321], [5.94, 9.202, 16.543], [1.651, 6.309, 14.676], [6.074, 5.812, 16.214], [4.356, 9.21, 19.568], [0.424, 7.813, 11.017]]}, "structure_after_r2SCAN": {"cell_angstrom": [10.5, 10.5, 29.0], "elements": "O Si Si Si O O O Si O O O Si Si O Si O Si Si Si O Si O O Si O O O Si Si O O O O O Si O O Si O O Si O O O O Si O O Si O O O O Si O Si O O O Si Si O O Si O O O O O O O O Hf O O Hf O O O O Hf O O Hf Hf O Hf O O O Hf O Hf O O O O O Hf O Hf O O O Hf O O Hf O O Hf Hf O O Hf O O O O Hf Hf O O O O Hf O Hf O O Hf O O O Hf O O O Hf O Hf O O Hf O O Ce O Pm Pm O Ce O O O Pm O O Pm O O Pm O O Pm", "tags": "111000111110010001101110010110011100010110000011001010110000011100100001212122111212211222111112212121112212111121222211221111222212112222221121111111111111111111111", "positions_angstrom": [[4.253, 2.136, 11.773], [4.38, 3.732, 11.331], [6.475, 7.25, 8.986], [1.159, 3.825, 5.8], [6.919, 7.622, 5.816], [6.469, 1.469, 6.037], [10.087, 4.34, 9.77], [10.173, 1.86, 11.478], [1.13, 2.524, 11.711], [3.004, 4.4, 12.0], [5.498, 8.268, 9.752], [8.874, 3.632, 6.125], [10.361, 4.846, 8.301], [4.978, 1.895, 14.352], [3.841, 4.795, 5.604], [1.033, 4.197, 7.387], [7.846, 0.888, 6.714], [7.126, 0.972, 9.776], [4.656, 9.641, 9.743], [4.77, 3.497, 5.205], [8.854, 7.158, 13.017], [10.092, 1.266, 9.942], [1.868, 8.211, 12.488], [8.081, 8.376, 6.7], [1.217, 0.791, 8.037], [7.278, 7.2, 13.401], [1.856, 8.238, 7.218], [10.675, 1.742, 16.128], [0.533, 0.092, 9.3], [8.982, 2.022, 6.419], [10.392, 9.069, 8.669], [9.867, 6.8, 14.216], [7.86, 10.544, 10.932], [4.136, 8.045, 13.532], [2.26, 1.358, 6.934], [3.602, 4.779, 7.203], [3.718, 9.927, 8.427], [1.844, 3.513, 12.752], [2.317, 4.683, 5.011], [7.137, 2.546, 10.061], [3.87, 1.552, 13.236], [7.567, 8.204, 8.259], [1.594, 2.268, 5.785], [10.159, 4.002, 5.174], [4.715, 6.122, 5.282], [6.066, 3.047, 6.088], [5.689, 4.414, 11.965], [5.596, 0.433, 9.79], [0.318, 7.854, 7.693], [0.245, 6.421, 8.467], [1.283, 9.902, 10.504], [8.157, 9.908, 6.158], [3.412, 10.503, 13.315], [4.162, 3.597, 8.145], [2.607, 2.469, 13.795], [8.547, 10.246, 12.371], [7.372, 3.883, 5.564], [3.384, 2.216, 7.746], [7.768, 0.681, 8.3], [3.17, 9.232, 7.051], [5.41, 7.195, 6.292], [4.156, 3.899, 9.725], [7.132, 6.122, 9.877], [3.277, 9.046, 12.556], [5.585, 6.609, 7.807], [2.811, 0.039, 6.158], [3.822, 9.404, 11.096], [9.612, 7.793, 6.572], [8.996, 4.578, 7.448], [4.389, 8.449, 6.36], [5.712, 3.369, 7.66], [9.153, 8.693, 12.345], [4.855, 1.605, 23.166], [2.742, 6.842, 19.776], [6.328, 1.606, 21.781], [3.713, 1.666, 19.438], [3.563, 10.363, 23.538], [8.848, 8.605, 21.587], [7.392, 1.657, 17.945], [7.699, 10.358, 19.899], [1.082, 3.372, 18.331], [8.851, 5.106, 21.588], [10.174, 10.434, 19.455], [4.856, 5.106, 23.169], [7.44, 6.859, 22.073], [5.394, 8.263, 18.488], [1.234, 6.836, 18.021], [6.323, 8.607, 21.779], [0.756, 3.356, 23.589], [0.756, 10.357, 23.592], [6.3, 3.485, 18.247], [10.31, 6.786, 19.678], [9.08, 5.119, 19.454], [7.659, 3.394, 19.898], [7.818, 5.037, 17.81], [3.602, 1.607, 21.581], [6.003, 10.355, 23.594], [2.178, 1.589, 18.134], [10.107, 5.106, 23.17], [0.856, 10.792, 16.147], [2.189, 6.86, 22.067], [2.393, 3.378, 19.977], [10.459, 5.06, 17.841], [2.602, 4.786, 17.885], [2.193, 3.358, 22.066], [1.072, 8.609, 21.776], [1.301, 6.529, 16.119], [7.443, 3.356, 22.074], [4.96, 3.318, 19.833], [10.165, 3.325, 19.778], [6.51, 10.135, 18.143], [9.172, 8.543, 19.444], [6.327, 5.107, 21.782], [7.729, 6.832, 19.858], [2.192, 10.358, 22.065], [1.076, 1.608, 21.776], [0.754, 6.858, 23.592], [6.001, 6.857, 23.595], [10.544, 8.479, 17.894], [3.744, 4.97, 19.521], [10.105, 8.607, 23.169], [8.854, 1.6, 21.589], [9.483, 2.151, 15.17], [9.915, 0.602, 12.489], [10.099, 1.9, 17.705], [8.912, 1.635, 19.42], [3.6, 5.108, 21.585], [10.11, 1.604, 23.168], [8.814, 6.859, 23.543], [8.816, 3.358, 23.544], [1.17, 10.211, 18.067], [3.56, 6.862, 23.538], [3.764, 4.996, 14.845], [4.641, 2.244, 17.675], [7.441, 10.357, 22.072], [3.596, 8.616, 21.583], [1.075, 5.109, 21.777], [3.564, 3.359, 23.538], [4.852, 8.608, 23.167], [6.004, 3.356, 23.595], [3.735, 8.756, 19.464], [1.178, 3.072, 16.169], [8.814, 10.356, 23.545], [6.697, 6.824, 17.837], [2.547, 8.677, 17.874], [7.874, 8.596, 17.883], [8.046, 4.383, 10.783], [9.065, 2.931, 11.922], [7.216, 1.916, 15.124], [6.062, 5.322, 14.225], [0.985, 4.555, 13.606], [3.7, 3.277, 15.954], [5.898, 3.725, 16.172], [7.886, 4.162, 14.419], [9.306, 6.283, 11.733], [9.86, 4.74, 15.319], [5.327, 5.436, 18.445], [7.511, 10.44, 13.588], [6.07, 8.86, 14.548], [2.425, 10.318, 19.927], [6.272, 10.371, 16.211], [2.117, 6.534, 14.132], [6.244, 7.009, 15.939], [4.894, 10.536, 19.319], [0.34, 7.897, 10.848]]}, "notes_on_the_results": {"known_limit": "Where our DFT code holds a lanthanide's 4f shell in the core, it uses pslibrary's PAW files with an added f projector. That projector was set by agreement with VASP, so a repeat in VASP isn't wholly independent. "}, "run_times": ["melt and quench of 2 cells with the learned potential PET-MAD, 64 runs (165 atoms): 2,588 to 6,067 s each on 4 vCPUs (AMD EPYC, Intel Xeon).", "r²SCAN relaxation in our DFT code, 128 runs (165 atoms): 529 to 2,604 s each on 16 vCPUs (AMD EPYC, Intel Xeon).", "HSE06 single point in our DFT code, 4 runs (165 atoms): 817 to 1,322 s each on 16 vCPUs (AMD EPYC, Intel Xeon)."]}